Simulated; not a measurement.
{"formula": "Ca4RhCu", "space_group": "C2/c", "property": "plasma frequency and Fermi velocity", "method": {"name": "r²SCAN", "program": "The DFT code and BoltzTraP2 26.3.1", "known_error": "In our tests on 28 metals, its plasma frequencies missed the measured ones by 13% in the median and were mostly too high, most of all in the magnets Fe and FeSn, at 1.7 and 2.6 times the measured."}, "notes": ["BoltzTraP2 interpolated the bands from 468 irreducible k-points. The sums over the Fermi surface are at 300 K, without spin–orbit coupling. The plasma frequency is Drude's, unscreened. All electrons are taken to have one mean free path λ, which isn't calculated. Correlations that make electrons heavier are left out."], "structure": {"cell": {"a": 9.282, "b": 13.577, "c": 6.459, "beta": 124.07}, "sites": [["Ca", "8f", 0.1232, 0.1733, 0.0959], ["Ca", "8f", 0.2055, 0.4397, 0.2699], ["Rh", "4e", 0, 0.0011, 0.25], ["Cu", "4e", 0, 0.6376, 0.25]], "relaxed_in": "r²SCAN", "starting_structure": "a calculated one from the Alexandria database"}, "values": {"plasma_frequency_eV": 2.69, "rms_fermi_velocity_1e5_m_per_s": 3.73, "resistivity_times_mean_free_path_1e-16_ohm_m2": 27.1, "lowest_plasma_frequency_eV": 2.49, "highest_plasma_frequency_eV": 3.03, "resistivity_times_mean_free_path_along_best_axis_1e-16_ohm_m2": 22.0, "resistivity_times_mean_free_path_along_worst_axis_1e-16_ohm_m2": 30.6}, "ground_state": {"method": "r²SCAN", "program": "dft", "energy_above_hull_meV_per_atom": 31, "magnetic_order": "none"}, "notes_on_the_results": {"notes": ["The plasma frequency is 3.03 eV at 9° from the normal to the ab plane, 2.50 at 9° from a and 2.49 along b, with a root mean square of 2.69. On their own k-mesh, these sums have 0.56 states per eV and atom at the Fermi level.", "The resistivity times λ is 22.0 × 10⁻¹⁶ Ω m² at 4° from the normal to the ab plane and 30.6 across that direction, with a harmonic mean of 27.1."]}, "run_times": {"this_property": ["r²SCAN single point with band energies, 5 runs (12 atoms, 120 k-points): from 11 s (bands at 72 k-points) to 24 s (bands at 468 k-points) on 16 vCPUs (AMD EPYC), summing to 97 s.", "BoltzTraP2, band interpolation and Boltzmann transport, 3 runs (12 atoms, 7 bands): from 2 s (72 irreducible k-points) to 4 s (468 irreducible k-points) on 4 vCPUs (AMD EPYC), summing to 8 s.", "Together these used 26 vCPU-minutes."]}}